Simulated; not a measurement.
{"formula": "Sr4Ni3O9", "space_group": "P321", "property": "electronic permittivity and Born charges", "method": {"name": "HSE06 perturbation theory, with the ions held, on the structure from r²SCAN+U (U = 2.4 eV on Ni), in its magnetic order and averaged over that order's domains", "program": "dft", "known_error": "In our tests of HSE06 on 15 magnetic insulators, beside four in which it gave no value or didn't finish, the electronic permittivity was typically 6% from the measured one, and no crystal's mean error was much over 10%, except in two compounds of Eu, whose values were 20 and 51% too high."}, "notes": ["The indices and the reflectance, at normal incidence, hold well below the gap and above the vibrations, and the polarisability is by Clausius and Mossotti's relation. A single permittivity is a mean over directions, and the single index and the reflectance follow from the mean electronic permittivity. The principal indices are listed lowest first, and the birefringence is their spread.", "Tensors have x along a and y in the plane of a and b, and a Born tensor is that of the atom at its site's listed position, with a row for each direction of the field. An element's sites are numbered in the structure's order.", "The structure's stability wasn't tested in HSE06.", "The remaining notes are on the crystal's structure and ground state.", "In our tests on oxides of divalent Mn or Ni, the gap in r²SCAN with a U was mostly too narrow, by up to 1.8 eV.", "r²SCAN+U can choose the wrong magnetic order, or give one to a crystal that really has none."], "caution": "The crystal's structure or ground state is in some doubt; see the notes after the results.", "structure": {"cell": {"a": 9.453, "c": 7.77}, "sites": [["Sr", "3e", 0.3601, 0, 0], ["Sr", "3f", 0.3323, 0, 0.5], ["Sr", "6g", 0.0245, 0.6923, 0.2497], ["Ni", "1a", 0, 0, 0], ["Ni", "2c", 0, 0, 0.3407], ["Ni", "2d", "1/3", "2/3", 0.0966], ["Ni", "2d", "1/3", "2/3", 0.417], ["Ni", "2d", "1/3", "2/3", 0.7469], ["O", "3f", 0.8499, 0, 0.5], ["O", "6g", 0.0135, 0.1651, 0.8006], ["O", "6g", 0.1732, 0.5197, 0.2572], ["O", "6g", 0.1816, 0.6729, 0.5591], ["O", "6g", 0.1835, 0.6834, 0.9581]], "relaxed_in": "r²SCAN+U (U = 2.4 eV on Ni)", "starting_structure": "a calculated one from the Materials Project"}, "values": {"electronic_permittivity": 4.68, "refractive_index": 2.16, "principal_refractive_indices": [2.054, 2.054, 2.368], "birefringence": 0.314, "reflectance_below_the_gap": 0.135, "electronic_polarisability_Å3_per_formula_unit": 26.4, "electronic_permittivity_tensor": [[4.22, 0, 0], [0, 4.22, 0], [0, 0, 5.61]], "born_charges_e": [{"site": "Sr1", "mean": 2.81, "tensor": [[2.78, 0, 0], [0, 3.11, -0.53], [0, -0.6, 2.55]]}, {"site": "Sr2", "mean": 2.62, "tensor": [[2.93, 0, 0], [0, 2.92, 0.51], [0, 0.56, 2.02]]}, {"site": "Sr3", "mean": 2.76, "tensor": [[3.02, -0.12, -0.19], [-0.09, 2.78, 0.27], [-0.23, 0.24, 2.46]]}, {"site": "Ni1", "mean": 2.36, "tensor": [[1.16, 0, 0], [0, 1.16, 0], [0, 0, 4.75]]}, {"site": "Ni2", "mean": 2.39, "tensor": [[1.65, 0.01, 0], [-0.01, 1.65, 0], [0, 0, 3.88]]}, {"site": "Ni3", "mean": 2.4, "tensor": [[1.67, -0.06, 0], [0.06, 1.67, 0], [0, 0, 3.87]]}, {"site": "Ni4", "mean": 2.35, "tensor": [[1.63, -0.04, 0], [0.04, 1.63, 0], [0, 0, 3.81]]}, {"site": "Ni5", "mean": 2.05, "tensor": [[1.13, -0.03, 0], [0.03, 1.13, 0], [0, 0, 3.88]]}, {"site": "O1", "mean": -1.93, "tensor": [[-2.49, 0, 0], [0, -0.93, 0.01], [0, -0.15, -2.36]]}, {"site": "O2", "mean": -2.05, "tensor": [[-1.59, 0.49, 0.16], [0.4, -2.07, -0.38], [0.31, -0.66, -2.47]]}, {"site": "O3", "mean": -2.09, "tensor": [[-1.53, -0.63, 0], [-0.78, -2.22, 0.02], [-0.01, 0.12, -2.51]]}, {"site": "O4", "mean": -1.85, "tensor": [[-2.21, 0.06, 0.44], [0.06, -1.18, 0.01], [0.75, -0.02, -2.15]]}, {"site": "O5", "mean": -1.99, "tensor": [[-2.27, 0.08, -0.35], [-0.04, -1.32, 0.03], [-0.82, 0.08, -2.37]]}]}, "ground_state": {"method": "r²SCAN+U", "program": "dft", "energy_above_hull_meV_per_atom": 0, "magnetic_order": "ferrimagnetic", "kind_of_order_is_decided_in_this_method": false}, "notes_on_the_results": {"notes": ["The remaining notes are on the crystal's structure and ground state.", "The magnetic order is undecided, since the lowest states are too close to rank with confidence."]}, "run_times": {"this_property": ["HSE06 single point (48 atoms, 9 k-points, spin-polarised): 11 min on 16 vCPUs (AMD EPYC).", "HSE06 DFPT permittivity and Born charges with their ground state (48 atoms, 9 k-points, further k-points of its own for the field's response, spin-polarised): 13 min on 32 vCPUs (Intel Xeon).", "Together these used 10 vCPU-hours."]}}